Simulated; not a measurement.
{"formula": "Sc3Mg2Pd3", "space_group": "P6_3/mcm", "property": "orbital make-up of the electronic states", "method": {"name": "r²SCAN, with Löwdin's projections of the states", "program": "our DFT code", "known_error": "In our tests on 61 crystals, our DFT code and VASP agreed within 0.05 eV on a centre and 1 point on a share nine times in ten, but another choice of orbitals often changes a share by 10 to 60% of itself, and typically moves a centre by 0.1 eV, or by 0.3 for an early metal's d and 0.7 for a metal's p."}, "notes": ["Our DFT code projects the states on free atoms' orbitals, made orthogonal by Löwdin's method, and our own script averages over energy, so counts and shares are approximate.", "A shell's centre is the mean energy of the middle 80% of its filled states, over all its element's atoms, and its marks are the means around their 10% and 90% points. Its count includes its share of the bonds, so a formally empty shell has one too.", "Energies are from the Fermi level, and states are counted down to −12 eV, or −17 for Sc 3d. A shell may have gaps between its marks, so its centre is a mean and needn't be a level. Weight in a distant band can pull a mark far out, and the centre too.", "Densities of states are of both spins, and are converged to about 5%, except beside narrow peaks and in dips. Those at the Fermi level are averaged over about 0.1 eV, so beside a steep edge they take in its tail.", "The rest of the states lies in shells that aren't named, such as most elements' outer s, or in no orbital, as between the atoms. Most metals' empty p shells aren't projected on, so their neighbours' counts and shares take in part of that weight.", "The d shell of Sc is wide enough to take in part of the neighbours' states, so its weight in the filled states and at the Fermi level can be too high."], "values": {"filled_shells": {"Sc 3d": {"electrons_per_atom": 1.8, "centre_eV": -1.74, "lower_mark_eV": -4.2, "upper_mark_eV": -0.1}, "Pd 4d": {"electrons_per_atom": 9.4, "centre_eV": -3.57, "lower_mark_eV": -4.3, "upper_mark_eV": -2.7}}, "states_at_the_fermi_level_per_eV_per_atom": 0.84, "mean_states_per_eV_per_atom_in_ranges_from_the_fermi_level": {"−1.5 to 0 eV": 0.51, "−0.3 to 0 eV": 0.73, "0 to 0.3 eV": 0.74, "0 to 1.5 eV": 0.84}, "shares_at_the_fermi_level_percent": {"Sc 3d": 59, "Pd 4d": 6, "the rest": 34}, "states_at_the_fermi_level_per_eV_per_atom_of_its_element": {"Sc 3d": 1.33, "Pd 4d": 0.14}}, "structure": {"cell": {"a": 7.931, "c": 5.509}, "sites": [["Sc", "6g", 0.2508, 0, 0.25], ["Mg", "4d", "1/3", "2/3", 0], ["Pd", "6g", 0.6026, 0, 0.25]], "relaxed_in": "r²SCAN", "starting_structure": "a calculated one from the Alexandria database"}, "ground_state": {"method": "r²SCAN", "program": "our DFT code", "energy_above_hull_meV_per_atom": 1, "magnetic_order": "none"}, "notes_on_the_results": {"notes": ["Within 1.5 eV of the Fermi level the density of states, per eV and atom and averaged over about 0.1 eV, is highest (1.69) at +1.45 eV. Within 1.5 eV of the Fermi level it is lowest (0.38) at −0.65 eV."]}, "run_times": {"this_property": ["Our DFT code, r²SCAN single point with density of states (16 atoms, 175 k-points, 1,200-point k-mesh for the density of states): 34 s on 16 vCPUs (Intel Xeon)."]}}